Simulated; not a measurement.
{"formula": "LiCd2AlTe4", "space_group": "I-4", "property": "Bader charges", "method": {"name": "r²SCAN+rVV10, with Bader's analysis of the density", "program": "our DFT code", "known_error": "In our tests on over 100 crystals, our DFT code's and VASP's mean charges of an element differed by 0.01 e in the median, and by about 0.3 e at most, in perchlorates, where our DFT code's match a calculation with all the electrons."}, "notes": ["A Bader charge is not an oxidation state: in a salt it's usually smaller, and in an alloy it also counts how the atoms share the space.", "Our own script averages the atoms' charges, and gives any maximum of the density on a bond between two like atoms of a non-metal or metalloid to those atoms.", "The values leave out spin–orbit coupling.", "The remaining notes are on the crystal's structure and ground state.", "The gap in r²SCAN+rVV10 is typically 20 to 30% too narrow, by our tests.", "With spin–orbit coupling a gap in r²SCAN+rVV10 is usually too narrow, so it needn't be nearer the real one than the gap without."], "values": {"mean_charges_e": {"Li": 0.87, "Cd": 0.61, "Al": 2.02, "Te": -1.03}, "mean_basin_volumes_Å3": {"Li": 3.9, "Cd": 24.4, "Al": 8.4, "Te": 48.3}}, "structure": {"cell": {"a": 6.323, "c": 12.721}, "sites": [["Li", "2a", 0, 0, 0], ["Cd", "2b", 0, 0, 0.5], ["Cd", "2c", 0, 0.5, 0.25], ["Al", "2d", 0, 0.5, 0.75], ["Te", "8g", 0.2272, 0.2564, 0.8732]], "relaxed_in": "r²SCAN+rVV10", "starting_structure": "a calculated one from the Alexandria database"}, "ground_state": {"method": "r²SCAN+rVV10", "program": "our DFT code", "energy_above_hull_meV_per_atom": 2, "magnetic_order": "none"}, "run_times": {"this_property": ["Our DFT code, r²SCAN+rVV10 single point with Bader charges (8 atoms, 144 k-points): 72 s on 4 vCPUs (Intel Xeon)."]}}